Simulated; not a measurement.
{"film": "ScSi", "face": "ScSi(010)", "precursor": "Sc(N(CH3)2)3", "co_reactants": ["SiH2I2"], "about": "A calculated cycle of thermal atomic layer deposition (ALD), in growth on one face of the film itself, so it says nothing of nucleation on another material. Its values are calculated, and use a measurement only where they say so. The precursor and the process may never have been tried, and volatility wasn't calculated. * marks an adsorbed species, (g) a gas and (s) a solid. Formulas show which atoms are joined, and no multiple bonds.", "caveat": "In rev-vdW-DF2's tests of this slab with Cl, CO and an adatom, a finer k-mesh than the energies' moved an energy of adsorption by up to 0.01 eV (0.6%), a wider cell (where the site was the same) by 0.007 eV (0.3%), and more held layers by 0.02 eV (1.1%), where the percentages are of those energies' mean size. Its low work function can bring the program's warning of density in the vacuum, but 7.5 Å more vacuum moved the energies of HN(CH₃)₂, CH₃ and Br by at most 0.001 eV (0.1% of their binding).", "series": ["Thermal ALD on ScSi(010) with SiH2I2, in which the metal's precursor changes", "Thermal ALD on ScSi(010) from Sc(N(CH3)2)3, in which the co-reactant changes", "Thermal ALD from Sc(N(CH3)2)3 and SiH2I2, in which the film or its face changes"], "conditions": "Sc(N(CH3)2)3 at 10 Pa for 2 s, then SiH2I2 at 100 Pa for 10 s, each followed by 5 s in vacuum. Single Sc(N(CH3)2)3 units are in equilibrium with larger molecules, which are taken to land as such units with no barrier.", "method": {"slab": "The slab was cut from the crystal at rev-vdW-DF2's lattice (a = 3.975, b = 9.870, c = 3.658 Å), and is 7.6 Å thick, with its lowest 50% of atoms held and Sc and Si outermost. In rev-vdW-DF2 it had the lowest surface energy of 26 endings of 9 low-index faces that aren't polar, each in its smallest cell, at chemical potentials midway between those of the film's equilibria with its two neighbouring solids.", "dft": "Plane-wave PAW DFT in our DFT code. Each adsorbed fragment and each step was calculated alone on a slab about 11 to 14 Å wide. Learned potentials proposed poses and paths, and rev-vdW-DF2 gave the structures and the adsorbates' harmonic vibrations. r²SCAN+rVV10, optB88-vdW and RPBE are single points on those. optB88-vdW is close kin to rev-vdW-DF2, so their agreement shows little. RPBE has no dispersion, and can leave a molecule unbound on those structures, which acts as a false barrier to its landing, so its kinetics means little for bulky precursors.", "network": "The steps were listed by rule: the loss of each ligand, the scissions of small fragments, chosen transfers of H and of ligands, and the ways to volatile products. A step outside that list may be faster. A metal complex or silane that any of our cycles doses is taken only in the pose in which it lands, even where a step makes it on the face. Some have a form that is lower by 0.2 to about 2 eV, so such a step can be far too slow. A larger ligand breaks down only by the one or two routes that a rough search with the learned potential PET-MAD found easiest, and takes H in one order. That choice matters: for one Ru precursor, adding other cycles' carbon fragments cut the growth 7 to 600 times, and the precursor's own deposition thousands of times.", "rates": "Harmonic transition-state theory, on the adsorbates' own modes less a saddle's lowest, with those under 50 cm⁻¹ raised to that, and ideal gases with their full entropy. There's no tunnelling, and equivalent paths count once. Diffusion and a molecule's landing in its adsorbed state are assumed to have no barrier. An atom joins or leaves a solid, with no barrier, as a bare adatom. On a flat face a lone one usually lies well above the solid, so the last ligand may leave more easily at a real step or island. A metal atom can also do so with one of the face's O, as at a kink, and in a further run with one halogen. Either can give etching, which may or may not be real. Where DFT's layers of a compound film's own elements, or of Al or Zn, gather into islands, atoms also pass straight between those and the solids, which can speed etching as well as growth, though a step's values are a lone adatom's. Other atoms first have to leave theirs.", "simulation": "Our own mean-field rate equations, with 15 sites a nm² and nothing fitted to measurements, ran from the clean face for up to 100 cycles. Residues can go on building up for thousands, so even a growth that isn't marked as still changing may later fall, or stop. By-products never return, one with a metal, Si or B but no C or H leaves no faster than its vapour pressure in that functional allows (where it isn't also a reactant, and the calculated solids and 100 Pa of O2 can make it up; RPBE's is often many powers of ten above the others', and can give false etching), and the face keeps its structure. In a cycle, residues stay on top and block the face, and a solid that their chemical potentials favour is only noted. The precursor was also run by itself, on the steps that all its cycles on this face share, and once more with its metal's carbides, nitrides, oxides and phosphides free to grow and one atomic layer of the film within reach. Any carbon of its own can also become graphite, with no barrier, in a third such run, and in no other. In those three its own O, and its N except on a nitride, are crowded as its other fragments are. No other solid has a surface of its own, so the model can miss the growth of an oxide that ends a real window. The cycles ended sooner only where they repeated exactly, or were very slow to integrate. Any others are marked as still changing if their deposit varied by over 5% plus 0.005 atoms a nm² in the last 30, unless they swing. A swing's mean can depend on the time steps. The metal and each calculated compound of the film's two elements can grow, with no barrier to nucleation or to mixing, though a bare metal atom reaches a compound only through its pure solid, and one atomic layer of the earlier film can react in each cycle, or in the whole of a reactant's run by itself. Many windows rest on that depth. Si or B that nothing takes up stays adsorbed, so its dose limits itself by assumption. Bare foreign adatoms that are under 1e-20 a site name no solid, unless the face also holds islands of them, or bare carbon chains.", "crowding": "A fragment's binding weakens as in DFT's layers of it, or of one with the same two or more atoms other than H, and steeply beyond the densest, which a small cell can make too sharp for a large ligand. Any other, and NH3, is raised by the layer's spreading pressure times its van der Waals footprint, and if it's volatile by at most its binding. Any attraction in DFT's layers is left out, unless single atoms gather into islands. A gas with a calculated vapour pressure counts as volatile above 1e-4 Pa, a sharp switch that can itself start or stop the growth. Only this cycle's own layers lend their curves, so another cycle on this face may crowd the same fragment differently. A molecule that may lie on top of the layer takes almost no room, so one that evaporates slowly can pile up past a layer. A metal complex's saddle is raised as its reactants are, and any other by the mean of its two sides. There are no hydrogen bonds between unlike species, so NH3 and H2O are hindered too much. In 5678 of our rev-vdW-DF2 calculations of a fragment or a saddle in a layer of another, made after this rule was chosen, the mean rise was 0.52 eV, and 0.80 eV by this rule, whose mean error was 0.50 eV (77% of the rises' mean size). 40% of those layers were of O, CO, Cl or F, and 75% on pure metals. A full layer can jam, since a step's products need their whole size in it, which can give a false lack of growth. Growth can be very sensitive to those sizes: making one residue 7% smaller cut one cycle's a hundredfold, and giving fragments that differ only in H their own sizes, in place of one, moved some onsets by over 200 K, in several functionals alike. The model also assumes that H crowds only H, that bare metal atoms crowd only each other, that a co-reactant's own O, N, halogen, Si, B, Al or Zn species crowd only each other (but for O beside a halide or oxide precursor), and that all the rest crowd each other. In DFT's layers those groups do crowd each other. The assumption stands in for a real layer's defects and for reactions on top of it, so the groups' amounts can add up to more than a real face holds. One further run has a single group. Where a layer was calculated in two cells, and its lone fragment binds more strongly in the wider one than in the narrower, that gain is left out, as is any smaller repulsion."}, "checks_against_measurements": ["This model missed our pass mark against published processes (70% of each outcome right, and temperatures within 50 K, better than guessing their median and 75% in order). So did an earlier version, whose cases guided its changes. It ran at its own doses, on flat faces, and is fitted to no case, but wasn't built blind to any. Growth counted, self-limited or not, at any temperature that the paper tried, unless one foreign solid stayed favoured. The figures are rev-vdW-DF2's. Its new cases are too few for a pass. Of 6 processes that grew the metal, it grew it in 3, but all of those are just old cases with one more dose. In 6 that grew an oxide or a nitride, it grew no metal, but nothing else either. For 7 precursors, its temperatures of decomposition were a mean 219 K from the published ones (42% of the absolute temperature; +162 K with its sign), or 120 K (23%; +40 K) if their carbon can become graphite, against 85 K for guessing their median. Many of the published ones are only upper bounds, and one is disputed. On the old cases, which are no test of the changes, it grew the metal in 19 of the 24 that did (RPBE in 4, and rev-vdW-DF2 in 2 if every adsorbate crowds every other), and wrongly in 3 of the 11 that didn't. It was off by 78 K (16%; +58 K) in 18 lowest reported temperatures of growth, against 47 K for guessing, and by 267 K (50%; +255 K) in 8 of decomposition, or 126 K (24%; +37 K) with graphite, against 86 K. Temperatures outside 50 to 650 °C count as those ends, and without graphite 9 of the 15 precursors didn't decompose below 650 °C. Most of the processes that grew the metal burn the ligands of Ru, Rh or Ir, and none confirms the model's growth from a chloride, or of a silicide or an aluminide.", "The model also missed our pass mark on published processes for Co, Cu, Ni, Pt, W and four nitrides, with no silicide or aluminide among them. They were listed beforehand, but the model was then changed after runs on closely related cycles, and a few weren't calculated. In rev-vdW-DF2 it grew the metal in 13 of 15 that did (7 if every adsorbate crowds every other, and 4 in RPBE), though two of those were only a Cu precursor's own decomposition. The count stayed at 13 until more of nitrogen's steps were added, which made it 14, but that came after these results had been seen, so the gain is no test. It grew the metal in just 2 of 12 more that had been set aside as poorer tests. It grew a conducting nitride in 2 of 10 that did, and only from 450 °C. Of 28 that gave an oxide, another nitride or nothing, it wrongly grew the conductor in 11 (4 with that crowding), and nothing in 14. With O₂ or O₃ as the only co-reactant, all 12 processes of Co, Cu, Ni and W really gave oxides, but it gave the metal in 7. It was off by a mean 122 K (23% of the absolute temperature; +89 K with its sign) in 11 lowest reported temperatures of growth, most of all on the nitrides, against 79 K for guessing their median. In 11 temperatures of decomposition, many only bounds and none on Cu or Ni, it was off by 264 K (51%; +264 K), or 135 K (26%; +84 K) with graphite, against 66 K. Those figures count as 650 °C the 2 that didn't grow below that, and the 7 that didn't decompose (1 with graphite).", "Against the tabulated enthalpies of 26 whole reactions of 12 precursors (halides, carbonyls and RuO₄), for each molecule of precursor, the mean absolute error was 1.57 eV (47% of the mean size) in rev-vdW-DF2, 1.59 (47%) in r²SCAN+rVV10, 1.94 (57%) in optB88-vdW and 1.76 (52%) in RPBE. Every one was too far uphill in every method, so the methods' spread doesn't show this error. VASP repeated three of them in all but RPBE, and was a further 0.05 to 0.36 eV uphill (2% to 13% of the error). In rev-vdW-DF2, 93 differences between them of over 0.3 eV (5.1 on average) were 15% off, and 95% had the right sign. So rev-vdW-DF2 missed our pass mark (0.5 eV and 15%). For 3 that burn two precursors' ligands, the mean absolute error was 5.53 eV (8.9% of the mean size) in rev-vdW-DF2, 4.46 (7.1%) in r²SCAN+rVV10, 5.67 (9.1%) in optB88-vdW and 4.88 (7.8%) in RPBE. So rev-vdW-DF2 missed our pass mark (the same).", "Against 15 barriers of small molecules on Ru, Rh, Ir and NiAl, derived from measurements (three are those of functionals that match molecular beams, one of them RPBE), the mean absolute error was 0.41 eV (46% of the mean size) in rev-vdW-DF2, 0.50 (55%) in r²SCAN+rVV10, 0.35 (39%) in optB88-vdW and 0.16 (18%) in RPBE. On average rev-vdW-DF2 put the 7 from the gas 0.56 eV (77%) too low, the 5 splittings on the surface 0.29 eV (31%) too low and the 3 recombinations 0.28 eV (22%) too high. In rev-vdW-DF2, 29 differences between them of over 0.2 eV (0.87 on average) were 58% off, and 86% had the right sign. So rev-vdW-DF2 missed our pass mark (0.2 eV and 25%, with differences under 50% off and 85% right in sign). RPBE met it. Trends between faces are barely tested. No measured case had a halogen, a precursor or a large ligand, or was on Mo or a silicide.", "Against 9 binding energies of H, O and small molecules on Ru, Rh and Ir, derived from measurements, the mean absolute error was 0.33 eV (29% of the mean size) in rev-vdW-DF2, 0.49 (43%) in r²SCAN+rVV10, 0.33 (29%) in optB88-vdW and 0.29 (25%) in RPBE. In rev-vdW-DF2, all of them were too strong. RPBE's error is mostly that of NH₃ and two alkanes, which it binds too weakly or not at all. In rev-vdW-DF2, 7 differences between them of over 0.2 eV (0.61 on average) were 25% off, and 100% had the right sign. So rev-vdW-DF2 missed our pass mark (0.2 eV and 25%, with differences under 50% off and 85% right in sign). Trends between faces are barely tested. No measured case had a halogen, a precursor or a large ligand, or was on Mo or a compound."], "this_network": {"fragments": 77, "steps": {"with a saddle": 100, "with no saddle on their lowest proposed path": 6, "with an estimated top": 6, "dropped, since a fragment of theirs falls apart by itself": 9}, "layers": 17}, "how_steps_are_given": "Each functional's list is the reaction energy and the barrier (electronic, in eV), and log10 of the rate constant per second at 200, 300 and 400 °C. All are for the bare face, and count from reactants that lie apart, so crowding changes them. A rate is the constant times each reactant's coverage, and a landing's is for one site at its dose's pressure. The bonds and the prefactor are rev-vdW-DF2's, and the prefactor goes with the electronic barrier at 300 °C. The lists of fastest steps rank only scissions, chosen transfers and desorption, and not additions or most other reverse steps, which may be faster.", "cycle": {"simulation": "rev-vdW-DF2's at 400 °C", "outcome": "self-limited growth, with solid SiC favoured", "its last cycle's balance for each Sc atom, to two figures, without traces but with side reactions, which an endless supply of gas can make huge": "0.14 [Sc(N(CH3)2)3]2(g) + 0.71 Sc(N(CH3)2)3(g) + 920 SiH2I2(g) → ScSi(s) + 2 SiHI3(g) + 1.3 CH3NCH2(g) + 920 SiI2(g) + 0.92 C2H2(g) + 1.6 HCN(g) + 930 H2(g)", "doubt": "For its gases to leave at 400 °C, the model's crowding has to weaken their binding: SiI2's by at least 2.5 eV and SiHI3's by at least 4.6 eV. On a real face they may stay, or react in another way.", "route": "One closed route along that cycle's net flows, for one unit of ScSi. Others run beside it, so its net reaction needn't be the balance.", "net": {"reaction": "1/2 [Sc(N(CH3)2)3]2(g) + 3 SiH2I2(g) → ScSi(s) + 2 SiHI3(g) + 3 CH3NCH2(g) + 7/2 H2(g)", "electronic energy, and free energy at 200, 300 and 400 °C with each gas at 1 bar, in eV": {"rev-vdW-DF2": [3.79, 0.13, -0.51, -1.16], "r²SCAN+rVV10": [4.31, 0.66, 0.01, -0.64], "optB88-vdW": [4.04, 0.39, -0.26, -0.91], "RPBE": [3.19, -0.46, -1.11, -1.76]}, "agreement": "The functionals disagree on the sign at 300 °C, where they differ by up to 1.12 eV, or 237% of its mean size.", "by_other_methods": {"about": "Enthalpy at 298 K, partly from measurement. The gases and the solid's free atoms are in each method, in Gaussians, with rev-vdW-DF2's vibrations. The atoms condense by their elements' measured enthalpies of sublimation (CRC Handbook, 2000), and a compound forms from its elements in rev-vdW-DF2. It has no spin–orbit coupling, whose lowering of a heavy atom would put deposition further downhill. No rate or simulation uses it. Against the tabulated enthalpies of 12 reductions of gaseous halides and oxides by H₂, the mean absolute error was 0.46 eV (20% of the mean size) in ωB97M-V, 0.55 (23%) in ωB97M(2) and 0.35 (15%) in CCSD(T). So ωB97M-V missed our pass mark (0.5 eV and 15%). On the 26 reactions by which the slabs' methods were checked, the mean absolute error was 0.72 eV (21% of the mean size) in ωB97M-V, 0.85 (25%) in ωB97M(2) and 0.32 (9.4%) in CCSD(T). On the 3 that burn ligands, the mean absolute error was 1.68 eV (2.7% of the mean size) in ωB97M-V, 1.68 (2.7%) in ωB97M(2) and 0.32 (2.1%) in CCSD(T) (on the 1 that gave a value). No scored case had Rh or Ir.", "enthalpy_at_25_°C_eV": {"ωB97M-V": 3.42, "ωB97M(2)": 3.47}}}, "doses": [{"dose": "Sc(N(CH3)2)3", "sum": "1/2 [Sc(N(CH3)2)3]2(g) + Si* → ScSi(s) + 3 CH3NCH2(g) + 3/2 H2(g)", "steps": [{"step": "[Sc(N(CH3)2)3]2(g) → 2 Sc(N(CH3)2)3*", "times": "1/2", "rev-vdW-DF2": [-5.22, 0.0, 3.6, 3.6, 3.6], "r²SCAN+rVV10": [-5.5, 0.0, 3.6, 3.6, 3.6], "optB88-vdW": [-5.48, 0.0, 3.6, 3.6, 3.6], "RPBE": [-1.98, 0.0, 3.5, 2.1, 0.3]}, {"step": "Sc(N(CH3)2)3* → Sc(CH3NCH2)(N(CH3)2)2* + H*", "rev-vdW-DF2": [-0.55, 0.78, 5.7, 6.9, 7.7], "r²SCAN+rVV10": [-0.61, 0.82, 5.4, 6.6, 7.5], "optB88-vdW": [-0.59, 0.79, 5.7, 6.9, 7.7], "RPBE": [-0.46, 0.88, 4.7, 6.1, 7.0], "bonds_at_the_saddle": "C–H 1.60 Å", "log10_prefactor": 13.8}, {"step": "Sc(CH3NCH2)(N(CH3)2)2* → Sc(N(CH3)2)2* + CH3NCH2*", "note": "In DFT further bonds parted beyond its top.", "rev-vdW-DF2": [1.58, 1.84, -4.8, -1.5, 0.8], "r²SCAN+rVV10": [1.68, 1.94, -5.8, -2.3, 0.1], "optB88-vdW": [1.65, 1.86, -5.0, -1.6, 0.7], "RPBE": [1.34, 1.61, -2.3, 0.6, 2.6], "bonds_at_the_saddle": "Sc–C 3.20 Å", "log10_prefactor": 14.7}, {"step": "Sc(N(CH3)2)2* → Sc(CH3NCH2)(N(CH3)2)* + H*", "rev-vdW-DF2": [-0.44, 0.54, 8.7, 9.4, 10.0], "r²SCAN+rVV10": [-0.5, 0.67, 7.3, 8.3, 9.0], "optB88-vdW": [-0.49, 0.55, 8.6, 9.3, 9.9], "RPBE": [-0.41, 0.64, 7.6, 8.6, 9.2], "bonds_at_the_saddle": "C–H 1.59 Å", "log10_prefactor": 14.2}, {"step": "Sc(CH3NCH2)(N(CH3)2)* → Sc(N(CH3)2)* + CH3NCH2*", "rev-vdW-DF2": [1.66, 2.06, -8.5, -4.7, -2.0], "r²SCAN+rVV10": [1.78, 2.24, -10.5, -6.3, -3.4], "optB88-vdW": [1.68, 2.04, -8.3, -4.6, -1.9], "RPBE": [1.43, 2.05, -8.5, -4.7, -2.0], "bonds_at_the_saddle": "Sc–N 3.92 Å", "log10_prefactor": 13.4}, {"step": "Sc(N(CH3)2)* → Sc(CH3NCH2)* + H*", "rev-vdW-DF2": [-0.46, 0.61, 7.7, 8.6, 9.2], "r²SCAN+rVV10": [-0.51, 0.68, 7.0, 8.0, 8.7], "optB88-vdW": [-0.48, 0.64, 7.4, 8.4, 9.0], "RPBE": [-0.33, 0.71, 6.7, 7.7, 8.5], "bonds_at_the_saddle": "C–H 1.63 Å", "log10_prefactor": 14.0}, {"step": "Sc(CH3NCH2)* → Sc* + CH3NCH2*", "rev-vdW-DF2": [1.58, 1.85, -5.8, -2.4, 0.0], "r²SCAN+rVV10": [1.81, 2.03, -7.6, -3.9, -1.3], "optB88-vdW": [1.57, 1.82, -5.4, -2.1, 0.2], "RPBE": [1.43, 1.75, -4.6, -1.4, 0.8], "bonds_at_the_saddle": "Sc–C 3.11 Å", "log10_prefactor": 13.9}, {"step": "CH3NCH2* → CH3NCH2(g)", "times": "3", "rev-vdW-DF2": [1.74, 1.74, -1.5, 1.6, 3.9], "r²SCAN+rVV10": [1.85, 1.85, -2.7, 0.7, 3.0], "optB88-vdW": [1.81, 1.81, -2.3, 1.0, 3.3], "RPBE": [1.07, 1.07, 5.5, 7.5, 8.8], "log10_prefactor": 16.9}, {"step": "2 H* → H2*", "times": "3/2", "rev-vdW-DF2": [0.55, 1.13, 2.1, 4.2, 5.7], "r²SCAN+rVV10": [0.62, 1.21, 1.3, 3.5, 5.1], "optB88-vdW": [0.6, 1.19, 1.5, 3.7, 5.2], "RPBE": [0.55, 1.19, 1.5, 3.7, 5.2], "bonds_at_the_saddle": "H–H 1.36 Å", "log10_prefactor": 14.1}, {"step": "H2* → H2(g)", "times": "3/2", "rev-vdW-DF2": [0.22, 0.22, 11.9, 12.1, 12.3], "r²SCAN+rVV10": [0.24, 0.24, 11.7, 11.9, 12.1], "optB88-vdW": [0.22, 0.22, 11.8, 12.1, 12.2], "RPBE": [0.05, 0.05, 13.0, 13.1, 13.1], "log10_prefactor": 14.0}, {"step": "Sc* → Sc(s)", "reaction_energy_eV": {"rev-vdW-DF2": -1.38, "r²SCAN+rVV10": -1.45, "optB88-vdW": -1.35, "RPBE": -1.39}}, {"step": "Sc(s) + Si* → ScSi(s)", "reaction_energy_eV": {"rev-vdW-DF2": -1.31, "r²SCAN+rVV10": -1.31, "optB88-vdW": -1.24, "RPBE": -1.1}}]}, {"dose": "SiH2I2", "sum": "3 SiH2I2(g) → 2 SiHI3(g) + 2 H2(g) + Si*", "steps": [{"step": "SiH2I2(g) → SiH2I2*", "times": "3", "rev-vdW-DF2": [-3.23, 0.0, 4.7, 4.6, 4.6], "r²SCAN+rVV10": [-3.31, 0.0, 4.7, 4.6, 4.6], "optB88-vdW": [-3.42, 0.0, 4.7, 4.6, 4.6], "RPBE": [-2.25, 0.0, 4.7, 4.6, 4.6]}, {"step": "SiH2I2* → SiH2* + 2 I*, with no saddle by assumption", "times": "3", "note": "Many starts of SiH2I2* fell apart as they relaxed on the learned potential PET-MAD, so the simulation lets it split and rejoin with no saddle, beside any path that has one. DFT didn't test that.", "reaction_energy_eV": {"rev-vdW-DF2": -1.64, "r²SCAN+rVV10": -1.86, "optB88-vdW": -1.56, "RPBE": -1.69}}, {"step": "SiH2* → SiH* + H*", "times": "3", "rev-vdW-DF2": [-0.46, 0.2, 11.2, 11.6, 11.8], "r²SCAN+rVV10": [-0.52, 0.22, 11.0, 11.4, 11.7], "optB88-vdW": [-0.5, 0.22, 11.1, 11.5, 11.7], "RPBE": [-0.5, 0.22, 11.0, 11.4, 11.7], "bonds_at_the_saddle": "Si–H 2.05 Å", "log10_prefactor": 13.3}, {"step": "SiH* → Si* + H*", "rev-vdW-DF2": [-0.17, 0.4, 9.0, 9.7, 10.2], "r²SCAN+rVV10": [-0.24, 0.42, 8.8, 9.5, 10.1], "optB88-vdW": [-0.21, 0.41, 8.9, 9.6, 10.1], "RPBE": [-0.25, 0.41, 8.9, 9.6, 10.2], "bonds_at_the_saddle": "Si–H 2.40 Å", "log10_prefactor": 13.2}, {"step": "SiH* + 3 I* → SiHI3(g)", "times": "2", "note": "No minimum was found for SiHI3*, whose pieces stand for it.", "rev-vdW-DF2": [6.99, 6.99, -57.6, -44.7, -35.7], "r²SCAN+rVV10": [7.46, 7.46, -62.6, -48.8, -39.2], "optB88-vdW": [7.2, 7.2, -59.8, -46.5, -37.2], "RPBE": [5.97, 5.97, -46.7, -35.7, -28.0], "log10_prefactor": 16.7}, {"step": "2 H* → H2*", "times": "2", "values": "as above"}, {"step": "H2* → H2(g)", "times": "2", "values": "as above"}]}]}, "competing_reactions": {"fastest_steps_of_each_reactant_and_ligand": {"Sc(N(CH3)2)3*": [{"step": "Sc(N(CH3)2)3* → Sc(CH3NCH2)(N(CH3)2)2* + H*", "values": "as above"}, {"step": "Sc(N(CH3)2)3* → Sc(N(CH3)2)2* + N(CH3)2*", "rev-vdW-DF2": [0.78, 0.94, 3.4, 5.1, 6.3], "r²SCAN+rVV10": [0.79, 1.04, 2.3, 4.2, 5.5], "optB88-vdW": [0.81, 0.96, 3.1, 4.9, 6.1], "RPBE": [0.58, 0.82, 4.6, 6.1, 7.1], "bonds_at_the_saddle": "Sc–N 4.00 Å", "log10_prefactor": 13.3}, {"step": "Sc(N(CH3)2)3* + H* → Sc(N(CH3)2)2* + HN(CH3)2*", "note": "Its top is the highest of several saddles.", "rev-vdW-DF2": [1.15, 1.74, -7.6, -4.0, -1.6], "r²SCAN+rVV10": [1.17, 1.77, -7.9, -4.3, -1.8], "optB88-vdW": [1.28, 1.85, -8.7, -4.9, -2.3], "RPBE": [0.9, 1.61, -6.1, -2.8, -0.5], "bonds_at_the_saddle": "Sc–N 3.33 Å, N–H 1.05 Å", "log10_prefactor": 11.3}, {"step": "Sc(N(CH3)2)3* → Sc(N(CH3)2)3(g)", "rev-vdW-DF2": [3.82, 3.82, -20.5, -13.5, -8.7], "r²SCAN+rVV10": [4.07, 4.07, -23.2, -15.7, -10.5], "optB88-vdW": [4.04, 4.04, -22.8, -15.4, -10.3], "RPBE": [1.7, 1.7, 2.1, 5.1, 7.2], "log10_prefactor": 20.1}], "SiH2I2*": [{"step": "SiH2I2* → SiH2I* + I*", "note": "Its lowest proposed path had no saddle. Any further barrier is the height of a pose on that path over the lowest one.", "rev-vdW-DF2": [-0.91, 0.0, 13.0, 13.1, 13.1], "r²SCAN+rVV10": [-1.01, 0.0, 13.0, 13.1, 13.1], "optB88-vdW": [-0.82, 0.0, 13.0, 13.1, 13.1], "RPBE": [-0.85, 0.0, 13.0, 13.1, 13.1], "log10_prefactor": 13.1}, {"step": "SiH2I2* → SiH2* + 2 I*, with no saddle by assumption", "values": "as above"}, {"step": "SiH2I2* → SiHI2* + H*", "rev-vdW-DF2": [0.28, 0.31, 10.4, 11.0, 11.3], "r²SCAN+rVV10": [0.33, 0.39, 9.7, 10.3, 10.7], "optB88-vdW": [0.34, 0.39, 9.7, 10.3, 10.7], "RPBE": [0.37, 0.48, 8.7, 9.5, 10.1], "bonds_at_the_saddle": "Si–H 2.31 Å", "log10_prefactor": 13.7}, {"step": "SiH2I2* → SiH2I2(g)", "rev-vdW-DF2": [3.23, 3.23, -17.4, -11.5, -7.4], "r²SCAN+rVV10": [3.31, 3.31, -18.2, -12.2, -8.0], "optB88-vdW": [3.42, 3.42, -19.5, -13.2, -8.9], "RPBE": [2.25, 2.25, -7.0, -2.9, -0.1], "log10_prefactor": 16.9}], "N(CH3)2*": [{"step": "N(CH3)2* → CH3NCH2* + H*", "rev-vdW-DF2": [0.26, 0.97, 4.3, 5.8, 6.9], "r²SCAN+rVV10": [0.28, 1.07, 3.2, 4.9, 6.1], "optB88-vdW": [0.25, 1.0, 4.0, 5.5, 6.6], "RPBE": [0.3, 1.15, 2.3, 4.2, 5.5], "bonds_at_the_saddle": "C–H 1.92 Å", "log10_prefactor": 14.3}]}, "the_precursor_alone": {"about": "One dose and purge of the precursor on the clean face at 400 °C, in rev-vdW-DF2's simulation.", "gases_given_off_less_taken_up_per_nm2": {"H2(g)": 2.9, "CH3NCH2(g)": 1.9, "[Sc(N(CH3)2)3]2(g)": -0.75, "Sc(N(CH3)2)3(g)": -0.55, "HCN(g)": 0.22}, "left_on_each_nm2": {"Sc(CH3NCH2)(N(CH3)2)*": 1.9, "C*": 0.26, "CN*": 0.095, "C2*": 0.062}, "one_of_its_routes": "[Sc(N(CH3)2)3]2(g) → 2 Sc(CH3NCH2)(N(CH3)2)* + 2 CH3NCH2(g) + 2 H2(g)", "steps": [{"step": "[Sc(N(CH3)2)3]2(g) → 2 Sc(N(CH3)2)3*", "values": "as above"}, {"step": "Sc(N(CH3)2)3* → Sc(CH3NCH2)(N(CH3)2)2* + H*", "times": "2", "values": "as above"}, {"step": "Sc(CH3NCH2)(N(CH3)2)2* → Sc(N(CH3)2)2* + CH3NCH2*", "times": "2", "values": "as above"}, {"step": "Sc(N(CH3)2)2* → Sc(CH3NCH2)(N(CH3)2)* + H*", "times": "2", "values": "as above"}, {"step": "CH3NCH2* → CH3NCH2(g)", "times": "2", "values": "as above"}, {"step": "2 H* → H2*", "times": "2", "values": "as above"}, {"step": "H2* → H2(g)", "times": "2", "values": "as above"}]}, "by_thermodynamics": {"about": "Each reactant's most favourable overall reaction by itself or with the film, whatever its rate, among the calculated solids and this network's gases, by rev-vdW-DF2's free energy at 300 °C.", "Sc(N(CH3)2)3": {"reaction": "12 ScSi(s) + [Sc(N(CH3)2)3]2(g) → 8 ScH2(s) + 6 ScN(s) + 12 SiC(s) + 10 H2(g)", "electronic energy, and free energy at 200, 300 and 400 °C with each gas at 1 bar, in eV": {"rev-vdW-DF2": [-18.62, -25.18, -25.76, -26.37], "r²SCAN+rVV10": [-20.47, -27.03, -27.61, -28.22], "optB88-vdW": [-20.53, -27.1, -27.67, -28.29], "RPBE": [-9.55, -16.12, -16.69, -17.31]}, "agreement": "The functionals agree on the sign at 300 °C, where they differ by up to 10.98 eV, or 45% of its mean size."}, "SiH2I2": {"reaction": "2/3 ScSi(s) + SiH2I2(g) → 2/3 ScI3(s) + 5/3 Si(s) + H2(g)", "electronic energy, and free energy at 200, 300 and 400 °C with each gas at 1 bar, in eV": {"rev-vdW-DF2": [-1.97, -1.68, -1.62, -1.57], "r²SCAN+rVV10": [-2.12, -1.83, -1.77, -1.72], "optB88-vdW": [-2.22, -1.92, -1.86, -1.81], "RPBE": [-0.98, -0.69, -0.63, -0.58]}, "agreement": "The functionals agree on the sign at 300 °C, where they differ by up to 1.23 eV, or 84% of its mean size."}}, "decomposition_in_the_gas": {"method": "Single points in Gaussian bases in our DFT code, on PBE0-D3(BJ) structures, for the single steps that a search with the learned potential OrbMol-v2 found likeliest. Saddles have transition-state theory's rates, and bonds that break without one a ceiling, from rejoining at every collision. The rates are for 10 Pa of the vapour in 100 Pa of N2, and are forward ones alone, so less is lost where the products rejoin. Surfaces, chains and routes of several steps aren't counted, and can be far faster. Against 5 measured rates of silanes' and aluminium alkyls' eliminations at high pressure, the rates were off by a mean factor of 18.1 in ωB97M-V, 19.8 in PBE0-D3(BJ) and 86.0 in r²SCAN-D4. As free-energy barriers, in ωB97M-V, 8 differences between them of over 0.2 eV (0.68 on average) were 29% off, and 100% had the right sign. So ωB97M-V missed our pass mark (tenfold, with differences under 50% off and 85% right in sign). No transition metal's rate was checked, nor the slowing at low pressure. These rates aren't in the simulation.", "Sc(N(CH3)2)3": {"fastest_at_400_°C": "Sc(N(CH3)2)3 → ScH(N(CH3)2)2 + CH3NCH2", "doubts": ["These are the rates of the route through single Sc(N(CH3)2)3 alone, and neither the vapour's rate nor a ceiling on it: at 300 °C it's mostly oligomers, which may decompose far faster by themselves."], "log10 of the calculated channels' forward rate per second at 200, 300 and 400 °C": {"ωB97M-V": [-8.9, -2.8, 1.4], "PBE0-D3(BJ)": [-10.2, -3.9, 0.6], "r²SCAN-D4": [-9.3, -3.1, 1.2], "ωB97M(2)": [-10.0, -3.7, 0.7], "CCSD(T)": [-9.9, -3.6, 0.8]}, "notes_on_the_results": {"doubts": ["The splitting of Sc2(N(CH3)2)6 isn't counted as decomposition. In ωB97M-V, under 0.1% of the formula units in 10 Pa are single Sc(N(CH3)2)3 at 100 °C, and under 0.1% at 400 °C. The total lacks their reactions with each other, and the oligomers' own channels."]}}, "SiH2I2": {"fastest_at_400_°C": "SiH2I2 → SiHI + HI", "log10 of the calculated channels' forward rate per second at 200, 300 and 400 °C": {"ωB97M-V": [-13.2, -8.7, -5.7], "PBE0-D3(BJ)": [-14.2, -9.5, -6.2], "r²SCAN-D4": [-14.1, -9.3, -6.1], "ωB97M(2)": [-13.8, -9.3, -6.1], "CCSD(T)": [-13.5, -9.0, -5.8]}}}}, "simulated_growth": {"about": "Simulated every 25 °C. Growth is the metal's atoms a nm² in the last cycle, and counts from 0.15. It's unlimited, as in chemical vapour deposition, if it's over 30 or if a dose of the precursor by itself still deposits over a quarter as much after 200 to 1,900 s of it, on the shared steps, which lack any traps or routes that this cycle's add. That deposit may then still be changing, by tenfold or more. What one reactant deposits otherwise is named at about that share, and etching is a net loss of the metal. Such rates assume an endless supply of gas. Self-limited growth needn't be saturated, since the cycle may clear the residues that stop a reactant by itself. A window is where growth is self-limited, the metal's share of the deposit is within 9 at.% of the film's, the precursor doesn't go on depositing with its residues, and no foreign solid is named. One is named only if it's favoured at the end of every dose (in unlimited growth, of the precursor's), among the elements and the incomplete set of compounds, nearly all binary, that were calculated. The face also has to hold over one atom a nm² of each of its foreign elements, even if only in whole ligands, so a solid may be favoured within a window too. Of several, the one that gains most for each of its atoms is named, though another may be more stable. Wherever growth passed those tests as self-limited, up to five cycles were also run with the precursor's dose 100 times as long, and likewise with that of any co-reactant with Al or Zn. The precursor's part of a deposit is its metal, and that co-reactant's is all the rest. Unless that part was then under 4.5 atoms a nm², or under 7.5 times the usual growth, whole runs followed with the dose 10 and 100 times as long, and one that swings gives its mean. A rise from one length to the next is steep if each usual dose's length adds over 0.15 atoms a nm², and over a quarter of the usual growth. Growth doesn't count as self-limited where that part passes 45 atoms a nm² (80 for the precursor on a metal, with a co-reactant of Si or B, or with one of Al or Zn where the precursor alone deposits under 0.15) with or after a steep rise, even if it then levels off. Where the hundredfold dose gave under 45, but over 13.5 and over 22.5 times the usual growth, a dose 1,000 times as long was run too, which counts only if its own rise is steep. All those runs start from the clean face, which a longer dose can poison sooner, so a rise can be missed. The amounts are given up to 400 °C, and not for the further runs. All four functionals put every checked deposition from a halide, a carbonyl or RuO4 too far uphill, by about half of its enthalpy's mean size, so a lack of growth, or etching, may be false even where they agree.", "doubt": "Any metal from the precursor by itself grows at this compound face's rates, though it would soon cover the face, so such growth may be false. The precursor's carbon has no sink in the model's main runs, so any that stays shuts the face, and limits the growth by assumption. A lack of deposition by the precursor alone, or a window's upper end, is therefore no sign that it's stable. In the other limit, if its carbon can also become graphite with no barrier, which may be too easy, the precursor alone first goes on depositing at 425 °C in rev-vdW-DF2. Only bare C atoms and chains become graphite, so any other fragments can jam the face, and delay that by over 100 K. ", "rev-vdW-DF2": {"outcomes": {"50 to 375 °C": "no growth of ScSi, with solid SiC favoured", "400 °C": "self-limited growth, with solid SiC favoured", "425 °C": "self-limited growth, with solid SiC favoured; the precursor by itself deposits more if its residues can form Sc2C3", "450 to 475 °C": "growth, with solid SiC favoured; the deposit rises steeply with a longer dose of Sc(N(CH3)2)3, to several layers; the precursor by itself deposits more if its residues can form Sc2C3", "500 °C": "unlimited growth, with solid C favoured; the precursor by itself deposits more if its residues can form Sc2C3", "525 °C": "unlimited growth, with solid C favoured; the precursor by itself deposits more if its residues can form ScN", "550 °C": "unlimited growth, with solid ScN favoured; the precursor by itself deposits more if its residues can form Sc4C3", "575 to 600 °C": "unlimited growth, with solid ScN favoured; a dose converts or removes nearly all of the main solid within reach, so the amounts may depend on that assumed depth; the precursor by itself deposits more if its residues can form Sc2C", "625 to 650 °C": "unlimited growth, with solid ScN favoured; the precursor by itself deposits more if its residues can form Sc2C"}, "°C": [100, 150, 200, 250, 300, 350, 400], "Sc in a cycle": [0, 0, 0, 0, 0, 0.025, 0.25], "Si in a cycle": [0, 0, 0, 0, 0, 0.025, 0.25], "Sc from the precursor alone, with no sink for its carbon": [0, 0, 0, 0, 0, 0.0077, 0.043], "the same if its residues can form solids": [0, 0, 0, 0, 0, 0.0078, 0.1], "Sc from the precursor alone, if its residues can form solids, and its carbon graphite, with no barrier": [0, 0, 0, 0, 0, 0.0078, 0.13], "C left in broken ligands by its first dose": [3.0, 3.0, 3.0, 3.0, 3.4, 4.5], "at_375_°C_where_the_cycles_give_no_growth": {"left_on_each_nm2": {"Si*": 17, "N*": 2.8, "Sc(CH3NCH2)(N(CH3)2)*": 1.5, "C2*": 0.22}, "most_limiting_step": "Sc(CH3NCH2)(N(CH3)2)* → Sc(N(CH3)2)* + CH3NCH2*, in the dose and purge of SiH2I2. Its barrier on the bare face is 2.06 eV. Made ten times faster both ways, it raises the growth a few cycles later from 0.086 to 0.45, the most of 34 tried that pile up no residue. Over the last 20 of 200 more cycles the mean growth is 0.3 with that haste, and 0.078 without."}}, "r²SCAN+rVV10": {"outcomes": {"50 °C": "no growth of ScSi", "75 to 450 °C": "no growth of ScSi, with solid SiC favoured", "475 °C": "self-limited growth, with solid SiC favoured", "500 °C": "self-limited growth, with solid SiC favoured; the precursor by itself deposits more if its residues can form Sc2C3", "525 to 575 °C": "growth, with solid SiC favoured; the deposit rises steeply with a longer dose of Sc(N(CH3)2)3, to several layers; the precursor by itself deposits more if its residues can form Sc2C3", "600 °C": "growth, with solid SiC favoured; the deposit rises steeply with a longer dose of Sc(N(CH3)2)3, to several layers; the precursor by itself deposits more if its residues can form ScN", "625 °C": "unlimited growth, with solid C favoured; the precursor by itself deposits more if its residues can form Sc4C3", "650 °C": "unlimited growth, with solid ScN favoured; the precursor by itself deposits more if its residues can form Sc2C"}, "°C": [100, 150, 200, 250, 300, 350, 400], "Sc in a cycle": [0, 0, 0, 0, 0, 0, 0.016], "Si in a cycle": [0, 0, 0, 0, 0, 0, 0.016], "Sc from the precursor alone, with no sink for its carbon": [0, 0, 0, 0, 0, 0, 0.0054], "Sc from the precursor alone, if its residues can form solids, and its carbon graphite, with no barrier": [0, 0, 0, 0, 0, 0, 0.0055], "still_changing_in_the_last_cycle": "450 °C", "C left in broken ligands by its first dose": [3.0, 3.0, 3.0, 3.0, 3.1, 3.8], "at_400_°C_where_the_cycles_give_no_growth": {"left_on_each_nm2": {"Sc(CH3NCH2)(N(CH3)2)*": 1.8, "N*": 0.79, "C2*": 0.27}, "most_limiting_step": "Sc(CH3NCH2)(N(CH3)2)* → Sc(N(CH3)2)* + CH3NCH2*, in the dose and purge of SiH2I2. Its barrier on the bare face is 2.24 eV. Made ten times faster both ways, it raises the growth a few cycles later from 0.016 to 0.12, the most of 7 tried that pile up no residue. Over the last 20 of 200 more cycles the mean growth is 0.074 with that haste, and 0.016 without."}}, "optB88-vdW": {"°C": [100, 150, 200, 250, 300, 350, 400], "Sc in a cycle": [0, 0, 0, 0, 0, 0.031], "Si in a cycle": [0, 0, 0, 0, 0, 0.031], "Sc from the precursor alone, with no sink for its carbon": [0, 0, 0, 0, 0, 0.011, 0.11], "Sc from the precursor alone, if its residues can form solids, and its carbon graphite, with no barrier": [0, 0, 0, 0, 0, 0.011, 0.18], "still_changing_in_the_last_cycle": "375 to 425 °C", "C left in broken ligands by its first dose": [3.0, 3.0, 3.0, 3.0, 3.2, 4.5, 4.5], "at_375_°C_where_the_cycles_give_no_growth": {"most_limiting_step": "Sc(CH3NCH2)(N(CH3)2)* → Sc(N(CH3)2)* + CH3NCH2*, in the dose and purge of SiH2I2. Its barrier on the bare face is 2.04 eV. Made ten times faster both ways, it raises the growth a few cycles later from 0.09 to 0.33, the most of 30 tried that pile up no residue. Over the last 20 of 200 more cycles the mean growth is 0.11 with that haste, and 0.064 without."}}, "RPBE": {"outcomes": {"50 to 75 °C": "no growth of ScSi", "100 to 350 °C": "no growth of ScSi, with solid SiC favoured", "375 to 400 °C": "self-limited growth, with solid SiC favoured", "425 to 525 °C": "unlimited growth, with solid C favoured", "550 to 575 °C": "unlimited growth, with solid ScN favoured", "600 to 625 °C": "unlimited growth, with solid ScN favoured; the precursor by itself deposits more if its residues can form Sc2C", "650 °C": "unlimited growth, with solid Sc4C3 favoured; the precursor by itself deposits more if its residues can form Sc2C"}, "°C": [100, 150, 200, 250, 300, 350, 400], "Sc in a cycle": [0, 0, 0, 0, 0], "Si in a cycle": [0, 0, 0, 0, 0], "Sc from the precursor alone, with no sink for its carbon": [0, 0, 0, 0, 0, 0.0083, 0.14], "Sc from the precursor alone, if its residues can form solids, and its carbon graphite, with no barrier": [0, 0, 0, 0, 0, 0.0083, 0.14], "atoms a nm² in a cycle with longer doses of Sc(N(CH3)2)3": {"400 °C": {"times as long": [1, 10, 100], "Sc": [0.96, 4.6], "Si": [0.96, 4.6]}}, "C left in broken ligands by its first dose": [3.0, 3.0, 3.1, 3.4, 4.1, 4.1, 3.9], "at_350_°C_where_the_cycles_give_no_growth": {"left_on_each_nm2": {"Si*": 14}, "most_limiting_step": "Sc(N(CH3)2)2* → Sc(N(CH3)2)* + N(CH3)2*, in the dose and purge of SiH2I2. Its barrier on the bare face is 1.13 eV. Made ten times faster both ways, it raises the growth a few cycles later from 0.05 to 0.32, the most of 23 tried that pile up no residue. Over the last 20 of 200 more cycles the mean growth is 0.32 with that haste, and 0.05 without."}}, "rev-vdW-DF2, if every adsorbate crowds every other": {"50 °C": "no growth of ScSi, with solid ScI3 favoured", "75 to 100 °C": "no growth of ScSi", "125 to 150 °C": "no growth of ScSi, with solid ScI3 favoured", "175 to 300 °C": "no growth of ScSi", "325 °C": "no growth of ScSi, with solid Si3N4 favoured", "350 °C": "no growth of ScSi, with solid SiC favoured", "375 to 400 °C": "no growth of ScSi", "425 to 475 °C": "no growth of ScSi; the precursor by itself deposits more if its residues can form Sc2C3", "500 °C": "no growth of ScSi; the precursor by itself deposits more if its residues can form ScN", "525 °C": "no growth of ScSi; the precursor by itself deposits more if its residues can form Sc4C3", "550 to 650 °C": "no growth of ScSi"}, "rev-vdW-DF2, if a metal atom can join or leave the film with one halogen, as at a kink": {"50 to 375 °C": "no growth of ScSi, with solid SiC favoured", "400 °C": "self-limited growth, with solid SiC favoured", "425 °C": "self-limited growth, with solid SiC favoured; the precursor by itself deposits more if its residues can form Sc2C3", "450 to 475 °C": "growth, with solid SiC favoured; the deposit rises steeply with a longer dose of Sc(N(CH3)2)3, to several layers; the precursor by itself deposits more if its residues can form Sc2C3", "500 °C": "unlimited growth, with solid C favoured; the precursor by itself deposits more if its residues can form Sc2C3", "525 °C": "unlimited growth, with solid C favoured; the precursor by itself deposits more if its residues can form ScN", "550 °C": "unlimited growth, with solid ScN favoured; the precursor by itself deposits more if its residues can form Sc4C3", "575 °C": "unlimited growth, with solid ScN favoured; a dose converts or removes nearly all of the main solid within reach, so the amounts may depend on that assumed depth; the precursor by itself deposits more if its residues can form Sc2C", "600 to 650 °C": "unlimited growth, with solid ScN favoured; the precursor by itself deposits more if its residues can form Sc2C"}}, "one_simulated_cycle": {"about": "Cycle 100 of rev-vdW-DF2's simulation at 400 °C, on each nm². Only the largest amounts are given.", "doses": [{"dose": "Sc(N(CH3)2)3", "gases_given_off_less_taken_up": {"H2(g)": 0.38, "CH3NCH2(g)": 0.31, "HCN(g)": 0.3, "Sc(N(CH3)2)3(g)": -0.18, "[Sc(N(CH3)2)3]2(g)": -0.036}, "left_after_its_purge": {"Si*": 17, "N*": 4.7, "Sc(CH3NCH2)(N(CH3)2)*": 1.2, "C2*": 0.48, "C*": 0.18, "CN*": 0.077}, "change_in_solids": {"ScSi(s)": 0.078}}, {"dose": "SiH2I2", "gases_given_off_less_taken_up": {"H2(g)": 230, "SiH2I2(g)": -230, "SiI2(g)": 230, "SiHI3(g)": 0.49, "C2H2(g)": 0.23, "HCN(g)": 0.11, "CH3NCH2(g)": 0.0063}, "left_after_its_purge": {"Si*": 17, "N*": 4.7, "Sc(CH3NCH2)(N(CH3)2)*": 1.0, "C2*": 0.46, "CN*": 0.29, "C*": 0.13}, "change_in_solids": {"ScSi(s)": 0.17}}]}, "simulated_window_up_to_400_°C": {"rev-vdW-DF2": "none", "r²SCAN+rVV10": "none", "optB88-vdW": "none", "RPBE": "none", "agreement": "No functional has one.", "rev-vdW-DF2, if every adsorbate crowds every other": "none", "rev-vdW-DF2, if a metal atom can join or leave the film with one halogen, as at a kink": "none", "self-limited growth, without the window's other conditions": {"rev-vdW-DF2": "400 °C", "r²SCAN+rVV10": "none", "optB88-vdW": "none", "RPBE": "375 to 400 °C"}}}